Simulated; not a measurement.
{"formula": "Er6Ni2Sn", "space_group": "Immm", "property": "electric field gradients and quadrupole couplings", "method": {"name": "r²SCAN", "program": "our DFT code", "known_error": "In our tests on 74 crystals, 83 quadrupole couplings of various elements lay typically 10% from the measured ones, and within 25% four times in five, though small ones can be far off."}, "notes": ["The gradients are for atoms at rest. Vzz is the tensor's principal value of largest size. A coupling is the size of eQVzz/h, for the isotope's tabulated quadrupole moment Q (Stone, IAEA, INDC(NDS)-0833, 2021). A site's number counts its element's sites in the structure's order.", "Spin–orbit coupling is left out, which can move the gradients at and beside Sn. In our tests it moved some heavy elements' by next to nothing, and Bi's in Bi₂Se₃ by over half.", "In our tests on five metals of lanthanides with 4f in the core, each relaxed in both codes, our DFT code's and VASP's gradients at atoms other than the lanthanide and Pt differed by up to a quarter, and small ones and their asymmetries by more.", "Any hyperfine field from the 4f moments of Er is left out.", "The remaining notes are on the crystal's structure and ground state.", "Er is calculated as trivalent, with its 4f electrons held in the core, so their moment and levels are left out. Its PAW file is pslibrary's, regenerated with an added f projector that was set by agreement with VASP.", "The ground state's values with spin–orbit coupling are our DFT code's without it, plus the changes that VASP finds in r²SCAN, since our DFT code can't add it with our PAW files that hold 4f electrons in the core."], "caution": "Some of these results are doubtful; see the notes after them.", "structure": {"cell": {"a": 9.194, "b": 9.566, "c": 9.981}, "sites": [["Er", "8l", 0, 0.2932, 0.23], ["Er", "8m", 0.1913, 0, 0.1736], ["Er", "8n", 0.295, 0.3188, 0], ["Ni", "4g", 0, 0.1464, 0], ["Ni", "4i", 0, 0, 0.3744], ["Sn", "2b", 0, 0.5, 0.5], ["Sn", "2d", 0.5, 0, 0.5]], "relaxed_in": "r²SCAN", "starting_structure": "a calculated one from the Materials Project"}, "values": {"sites": {"Er1": {"Vzz_1e21_V_per_m2": null}, "Er2": {"Vzz_1e21_V_per_m2": null}, "Er3": {"Vzz_1e21_V_per_m2": null}, "Ni1": {"Vzz_1e21_V_per_m2": 6.97, "asymmetry": 0.9, "Vzz_axis": "along c", "isotope": "61Ni", "quadrupole_coupling_size_MHz": 27.3, "highest_NQR_line_MHz": 15.4}, "Ni2": {"Vzz_1e21_V_per_m2": -6.23, "asymmetry": 0.91, "Vzz_axis": "along b", "isotope": "61Ni", "quadrupole_coupling_size_MHz": 24.4, "highest_NQR_line_MHz": 13.8}, "Sn1": {"Vzz_1e21_V_per_m2": 5.34, "asymmetry": 0.43}, "Sn2": {"Vzz_1e21_V_per_m2": 5.59, "asymmetry": 0.55}}}, "ground_state": {"method": "r²SCAN", "program": "our DFT code", "energy_above_hull_meV_per_atom": 32, "magnetic_order_without_4f_moments": "none"}, "notes_on_the_results": {"notes": ["In 10²¹ V/m², Vzz comes out as −9.23 (asymmetry 0.67) at Er1, −1.74 (asymmetry 0.02) at Er2 and −19.1 (asymmetry 0.48) at Er3. That isn't given as a value, since the 4f electrons are frozen as a round shell, which leaves out their own gradient.", "By Löwdin's projections, Ni1's d orbitals hold 8.84 electrons, and dxy + dx²−y² − (dxz + dyz)/2 − dz² is +0.03, with z along the axis of Vzz; Ni2's d orbitals hold 8.85 electrons, and dxy + dx²−y² − (dxz + dyz)/2 − dz² is −0.01, with z along the axis of Vzz. These counts move charge from anions to cations, so they compare only between sites with like neighbours, and to about 0.03 electron. A positive imbalance makes Vzz more positive, but uneven p orbitals, which aren't counted, often outweigh it.", "The gradient at Ni1 and Ni2 is less sure than the known error says. In our repeats of gradients over 0.3 × 10²¹ V/m² that passed our other checks, our DFT code's and VASP's sizes differed by over a quarter at 17 of 48 sites of Ni and 12 of 44 of Ir, against 4% of all others.", "At Sn1 and Sn2, a coarser mesh of k-points may change the gradient by up to a quarter, or by 0.04 × 10²¹ V/m² where it is small.", "Where the asymmetry is near 1, Vzz's sign and axis say little."]}, "run_times": {"this_property": ["Our DFT code, r²SCAN single point with electric field gradients, 2 runs (18 atoms): 25 s (6×6×6 k-mesh) and 92 s (500 k-points) on 16 vCPUs.", "Our DFT code, r²SCAN single point (18 atoms, 6×6×6 k-mesh): 39 s on 16 vCPUs (AMD EPYC).", "Together these used 42 vCPU-minutes."]}}